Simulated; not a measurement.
{"formula": "NiIr3O6", "space_group": "P2/m", "property": "surface energy and work function", "of": {"face": "(1 0 0)", "terminations": ["O, with 2 Ir at 0.58 Å beneath it as cut", "O, with O at 0.33 Å and NiIr at 1.08 Å beneath it as cut"]}, "method": {"name": "r²SCAN on a slab", "program": "dft", "known_error": "In our r²SCAN tests on four faces of Fe and Ni, work functions were 0.25 to 1.0 eV too low, and Fe's mean surface energy matched measurement; other magnets' are untested."}, "notes": ["The slab was started in the crystal's magnetic order, and no other was tried at the face.", "The surface stress is rough: in our test on one face of a metal, it went from 0.8 to 1.9 N/m with the mesh and the thickness.", "The moments are sizes, for each element's outermost atoms, however deep those lie. Each is within a sphere whose radius is about 0.4 of its atom's shortest bond, so a change in that bond at the face changes the value by that alone.", "The cut breaks 10.4 Ir–O (1.86 to 2.11 Å) and 5.2 Ni–O (2.29 Å) bonds per nm², for the two new faces together.", "The slab's two sides differ, so its energy and stress are their means, and any pair of numbers is in the order of the terminations.", "The slab's atoms weren't shaken in DFT, so any distortion that orders the orbitals at the face may have been missed. In our tests with a U on six faces whose ions have a choice of orbitals, shaking lowered two surface energies, by 12 and 23%.", "The slab is bare and stoichiometric. A learned potential (PET-OMat) chose its cut and starting positions, from which r²SCAN relaxed it, with its middle held. A reconstruction may have been missed, and no other thickness was tried.", "The values leave out spin–orbit coupling.", "The remaining notes are on the crystal's structure and ground state.", "Without a U, r²SCAN can turn an insulating oxide or halide with moments into a metal.", "r²SCAN can give a metal moments that are too large, or that the real one lacks, and can choose the wrong order."], "caution": "Some of these results are doubtful; see the notes after them.", "structure": {"cell": {"a": 6.053, "b": 3.105, "c": 6.185, "beta": 109.32}, "sites": [["Ni", "1a", 0, 0, 0], ["Ir", "1e", 0.5, 0.5, 0], ["Ir", "1f", 0, 0.5, 0.5], ["Ir", "1g", 0.5, 0, 0.5], ["O", "2m", 0.1894, 0, 0.4903], ["O", "2m", 0.3987, 0, 0.1612], ["O", "2n", 0.1315, 0.5, 0.8477]], "relaxed_in": "r²SCAN", "starting_structure": "a calculated one from the Alexandria database", "slab": {"atoms": 40, "thickness_A": 11.4, "surface_cell": {"a": 3.11, "b": 12.37, "gamma": 90.0}}}, "values": {"mean_surface_energy_J_per_m2": 1.54, "work_function_eV": [4.21, 6.75], "mean_tensile_surface_stress_averaged_over_directions_N_per_m": 2.2, "outer_atoms_move_out_from_slab_middle_A": [{"O": -0.17}, {"O": 0.1}], "moment_within_spheres_of_topmost_atoms_μB": [{"Ni": 1.57}, {"Ni": 1.41}], "their_moment_within_spheres_in_the_crystal_μB": [{"Ni": 1.57}, {"Ni": 1.57}]}, "ground_state": {"method": "r²SCAN", "program": "dft", "energy_above_hull_meV_per_atom": 147, "magnetic_order": "ferromagnetic"}, "notes_on_the_results": {"notes": ["In r²SCAN+U (U = 2.4 eV on Ni) the crystal is a metal. Here it's relaxed and cut without the U, which our slabs keep only for closed shells, or for magnets with a clear gap. The slab's d or f electrons may still have settled in other orbitals than the crystal's, which isn't checked directly.", "The remaining notes are on the crystal's structure and ground state.", "The crystal's relaxation began in space group Cmmm with 10 atoms in the primitive cell, and didn't keep that symmetry."]}, "run_times": {"this_property": ["The learned potential PET-OMat, first guess at the structure, which DFT may not use (20 atoms): 11 s on 4 vCPUs (AMD EPYC).", "The learned potential PET-OMat, screening and relaxations of candidate slabs, 4 runs: from 2.1 min (at most 96 atoms, 1 face) to 5.6 min (at most 96 atoms, 10 faces) on 16 vCPUs, summing to 14 min.", "r²SCAN relaxation in a fixed cell, 2 runs (spin-polarised, cell with vacuum): 1.9 min (40 atoms, 36 k-points, 5 steps) and 6.4 min (80 atoms, 18 k-points, 6 steps) on 16 vCPUs.", "r²SCAN relaxation in a fixed cell (20 atoms, 72 k-points, spin-polarised, cell with vacuum, 8 steps): 2.4 min on 4 vCPUs (AMD EPYC 9R45).", "r²SCAN single point, 4 runs (spin-polarised): from 55 s (20 atoms, 972 k-points) to 8.1 min (80 atoms, 40 k-points, cell with vacuum) on 16 vCPUs, summing to 13 min.", "r²SCAN single point (20 atoms, 162 k-points, spin-polarised, cell with vacuum): 1.9 min on 4 vCPUs (AMD EPYC 9R45).", "r²SCAN single point (20 atoms, 1,080 k-points, spin-polarised): 6 s on one H100 GPU.", "Together these used 9.6 vCPU-hours and 6 s of an H100.", "These runs were for 3 cuts of its faces together."]}}